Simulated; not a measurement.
{"formula": "Ni2MnGe", "space_group": "Fm-3m", "property": "Bader charges", "method": {"name": "r²SCAN, with Bader's analysis of the density", "program": "our DFT code", "known_error": "In our tests on over 100 crystals, our DFT code's and VASP's mean charges of an element differed by 0.01 e in the median, and by about 0.3 e at most, in perchlorates, where our DFT code's match a calculation with all the electrons."}, "notes": ["A Bader charge is not an oxidation state: in a salt it's usually smaller, and in an alloy it also counts how the atoms share the space.", "Our own script averages the atoms' charges, and gives any maximum of the density on a bond between two like atoms of a non-metal or metalloid to those atoms.", "Electrons between the atoms, as in an electride, count as an atom's unless the density has a maximum there.", "The remaining notes are on the crystal's structure and ground state.", "r²SCAN can give a metal moments that are too large, or that the real one lacks, and can choose the wrong order."], "values": {"mean_charges_e": {"Ni": -0.31, "Mn": 0.72, "Ge": -0.11}, "mean_basin_volumes_Å3": {"Ni": 11.8, "Mn": 10.2, "Ge": 14.1}}, "structure": {"cell": {"a": 5.767}, "sites": [["Ni", "8c", 0.25, 0.25, 0.25], ["Mn", "4a", 0, 0, 0], ["Ge", "4b", 0.5, 0.5, 0.5]], "relaxed_in": "r²SCAN", "starting_structure": "a calculated one from the Materials Project"}, "ground_state": {"method": "r²SCAN", "program": "our DFT code", "energy_above_hull_meV_per_atom": 20, "magnetic_order": "ferromagnetic"}, "run_times": {"this_property": ["Our DFT code, r²SCAN single point with Bader charges (4 atoms, 16×16×16 k-mesh, spin-polarised): 38 s on 4 vCPUs (Intel Xeon)."]}}